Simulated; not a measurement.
{"series": "C between two crystals of Mo(110)", "what_changes": "its amount", "about": "These values are gathered from the members' own records, and the series may have further members that aren't given here. A pair of members is compared in the methods that have both. The methods disagree on it if two put it in opposite orders, each by more than any stated margin, and it's otherwise too close to tell if one is within that margin. Signs are counted likewise. A percentage is null where the mean size is within the margin. Agreement between methods doesn't show that they're right.", "quantities": [{"quantity": "the specific resistance at 300 K, in fΩ m²", "methods_and_checks": ["Landauer transmission at zero bias between perfect leads, by plane-wave DFT, with every method on one structure. The value is 1/G − (1/G₁ + 1/G₂)/2, where G₁ and G₂ are the ballistic conductances of the two leads alone. A join with foreign atoms is in the lowest form that was found with the conductors' faces free to rearrange, and not as a process would leave it. Leads of one conductor are aligned or twinned, so their clean join has no ordinary grain boundary and little or no resistance, whereas two conductors' has its own. Its values can differ twofold between nearly tied forms, or between repeats. This method missed its lab check. On sharp joins of 27 pairs of elemental metals, the main method differed from the resistances measured in cold, mostly sputtered multilayers by a factor of 1.8 on average, with 16 too high, and several off by over threefold. A magnet counted by a quarter of the sum of its two spins' resistances. Without the 4 pairs that mix most in those samples the mean factor was 1.6. Where two pairs' measurements differ by over 75%, it ordered them rightly 83% of the time. Through a layer of h-BN it was many orders of magnitude under the one measurement, whose transferred sheet may not have been in clean contact. We found no usable measurement for a conducting liner, a residue or a compound's join."], "members": [{"member": "about 3 C atoms per nm²", "note": "It has 3.6 per nm². From the bottom up, the repeat's layers of atoms around the C are 8 Mo / 8 Mo / 2 C / 8 Mo / 8 Mo, with 2.3, 1.2, 1.2 and 2.2 Å between their mean heights. The plane there that the fewest bonds between the leads' atoms cross has 87% as many as in the lower crystal, counting a bond as fading from 2.81 to 3.14 Å. Other forms, in r²SCAN: 0.41 (0.01 J/m² higher) and 0.506 (0.02 J/m² higher)."}, {"member": "about 7.5 C atoms per nm²", "note": "It has 7.1 per nm². From the bottom up, the repeat's layers of atoms around the C are 8 Mo / 8 Mo / 4 C / 8 Mo / 8 Mo, with 2.3, 1.3, 1.3 and 2.3 Å between their mean heights. The plane there that the fewest bonds between the leads' atoms cross has 41% as many as in the lower crystal, counting a bond as fading from 2.81 to 3.14 Å."}, {"member": "about 12 C atoms per nm²", "note": "It has 12.5 per nm². From the bottom up, the repeat's layers of atoms around the C are 8 Mo / 8 Mo / 2 C / 8 Mo / 5 C / 8 Mo / 8 Mo, with 2.3, 1.2, 1.2, 1.3, 1.3 and 2.3 Å between their mean heights. The plane there that the fewest bonds between the leads' atoms cross has 39% as many as in the lower crystal, counting a bond as fading from 2.81 to 3.14 Å. Other forms, in r²SCAN: 1.31 (0.04 J/m² higher) and 1.52 (0.04 J/m² higher).", "r²SCAN": 1.38, "PBEsol": 1.29, "LAK": 1.49}]}, {"quantity": "the least work of separation that was found, with the foreign atoms free to take either face, in J/m²", "methods_and_checks": ["Plane-wave DFT, at 0 K, with the other methods as single points. A join with foreign atoms is in the lowest form that was found with the conductors' faces free to rearrange, and not as a process would leave it. Leads of one conductor are aligned or twinned, so their clean join has no ordinary grain boundary and little or no resistance, whereas two conductors' has its own. Its values can differ twofold between nearly tied forms, or between repeats. The work of separation is the least that was found for a cut at the join, with the foreign atoms free to take any place on either face, so a fast crack may need more. The leads' atoms only relax after each such move, though that can rebuild a face. None comes from or goes to the bulk on parting, so the faces keep any vacancies of the join. Works of adhesion missed our lab check, on 12 similar pairs, nearly all with Cu. Clean cells at 0 K differed from the measurements, most of which were made hot, by 99% of their size on average (10 too high)."], "members": [{"member": "about 3 C atoms per nm²", "note": "It has 3.6 per nm². From the bottom up, the repeat's layers of atoms around the C are 8 Mo / 8 Mo / 2 C / 8 Mo / 8 Mo, with 2.3, 1.2, 1.2 and 2.2 Å between their mean heights. The plane there that the fewest bonds between the leads' atoms cross has 87% as many as in the lower crystal, counting a bond as fading from 2.81 to 3.14 Å.", "r²SCAN": 5.44, "PBEsol": 5.74, "RPBE": 4.72}, {"member": "about 7.5 C atoms per nm²", "note": "It has 7.1 per nm². From the bottom up, the repeat's layers of atoms around the C are 8 Mo / 8 Mo / 4 C / 8 Mo / 8 Mo, with 2.3, 1.3, 1.3 and 2.3 Å between their mean heights. The plane there that the fewest bonds between the leads' atoms cross has 41% as many as in the lower crystal, counting a bond as fading from 2.81 to 3.14 Å.", "r²SCAN": 5.27, "PBEsol": 5.66, "RPBE": 4.55}, {"member": "about 12 C atoms per nm²", "note": "It has 12.5 per nm². From the bottom up, the repeat's layers of atoms around the C are 8 Mo / 8 Mo / 2 C / 8 Mo / 5 C / 8 Mo / 8 Mo, with 2.3, 1.2, 1.2, 1.3, 1.3 and 2.3 Å between their mean heights. The plane there that the fewest bonds between the leads' atoms cross has 39% as many as in the lower crystal, counting a bond as fading from 2.81 to 3.14 Å. On parting, 5 Mo of the leads moved by over 1 Å (up to 1.8), and the work includes whatever that rebuilding gains.", "r²SCAN": 4.93, "PBEsol": 5.38, "RPBE": 4.23}], "agreement": {"margin": 0.05, "all methods": {"on_each_member's_sign": {"agree": 3, "disagree": 0}, "on_each_pair's_order": {"agree": 3, "disagree": 0}}, "PBEsol against r²SCAN": {"on_each_member's_sign": {"agree": 3, "disagree": 0}, "on_each_pair's_order": {"agree": 3, "disagree": 0}, "mean_difference": 0.38, "mean_absolute_difference_as_percent_of_the_mean_size": 7.3, "mean_absolute_difference_in_changes_between_members_as_percent_of_their_mean_size": 29.4}, "RPBE against r²SCAN": {"on_each_member's_sign": {"agree": 3, "disagree": 0}, "on_each_pair's_order": {"agree": 3, "disagree": 0}, "mean_difference": -0.713, "mean_absolute_difference_as_percent_of_the_mean_size": 13.7, "mean_absolute_difference_in_changes_between_members_as_percent_of_their_mean_size": 3.9}}}]}